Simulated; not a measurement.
{"formula": "ZrTiGe2Sb2", "space_group": "P4mm", "property": "Mössbauer parameters", "of": {"nucleus": "121Sb"}, "method": {"name": "r²SCAN", "program": "dft", "known_error": "In our tests its isomer shifts missed 16 measured ones by 0.5 mm/s on average, and its quadrupole couplings missed 83 measured ones of various elements, three of them Sb's, by 10% in the median."}, "notes": ["The parameters are for atoms at rest. Velocities are for the γ ray of 37.13 keV. The coupling is eQVzz, for the ground level's tabulated quadrupole moment Q of −543 mb (Stone, IAEA, INDC(NDS)-0833, 2021). A site's number counts its element's sites in the structure's order.", "The isomer shift is against InSb, from the density at the nucleus by a straight line that is fitted to the measured shifts of 16 sites. In our tests that line put InSb itself at +0.47 mm/s, and not at zero. How well it ranks similar crystals hasn't been tested.", "Spin–orbit coupling is left out, which can move the gradients at and beside Sb. In our tests it moved some heavy elements' by next to nothing, and Bi's in Bi₂Se₃ by over half."], "values": {"sites": {"Sb1": {"isomer_shift_mm_per_s": -0.19, "quadrupole_coupling_mm_per_s": -3.02, "Vzz_1e21_V_per_m2": 6.88, "asymmetry": 0, "Vzz_axis": "along c (towards a neighbouring Zr)"}, "Sb2": {"isomer_shift_mm_per_s": 0.42, "quadrupole_coupling_mm_per_s": -2.96, "Vzz_1e21_V_per_m2": 6.74, "asymmetry": 0, "Vzz_axis": "along c (towards a neighbouring Ti)"}}, "mean_isomer_shift_mm_per_s": 0.12}, "structure": {"cell": {"a": 3.762, "c": 8.482}, "sites": [["Zr", "1a", 0, 0, 0], ["Ti", "1b", 0.5, 0.5, 0.496], ["Ge", "2c", 0.5, 0, 0.2573], ["Sb", "1a", 0, 0, 0.625], ["Sb", "1b", 0.5, 0.5, 0.8505]], "relaxed_in": "r²SCAN", "starting_structure": "a calculated one from the Open Quantum Materials Database"}, "ground_state": {"method": "r²SCAN", "program": "dft", "energy_above_hull_meV_per_atom": 16, "magnetic_order": "none"}, "notes_on_the_results": {"notes": ["By Löwdin's projections, Sb1's valence shell holds 1.66 s and 3.47 p electrons, of which the p orbital along the axis of Vzz holds 1.11 electrons, and the two across it 1.18 each on average; Sb2's valence shell holds 1.59 s and 3.49 p electrons, of which the p orbital along the axis of Vzz holds 1.15 electrons, and the two across it 1.17 each on average. These counts move charge from anions to cations, so they compare only between sites with like neighbours, and to about 0.03 electron. In our tests an imbalance of under 0.2 electron followed the gradient poorly. In a few test crystals an s electron was worth about −19 mm/s of shift, and a p electron +1."]}, "run_times": {"this_property": ["r²SCAN single point with electric field gradients (6 atoms, 3,388 k-points): 15 s on 16 vCPUs (AMD EPYC).", "r²SCAN single point with electric field gradients (6 atoms, 1,568 k-points): 34 s on 4 vCPUs (AMD EPYC).", "r²SCAN single point (6 atoms, 726 k-points): 25 s on 4 vCPUs (AMD EPYC).", "Together these used 7.9 vCPU-minutes."]}}